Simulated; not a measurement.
{"formula": "Cu2Nb8O21", "space_group": "C2/m", "property": "barrier to an ion's migration", "of": {"ion": "Cu", "charge": 1, "mechanism": "vacancy", "path": "the easiest"}, "method": {"name": "HSE06 in a supercell, on paths from nudged elastic bands in the learned potential PET-MAD", "program": "The DFT code, with UPET 0.3.1 and ASE 3.30 for the paths", "known_error": "In our tests on 21 barriers of charged defects in insulators, nearly all of them vacancies, HSE06 missed the measured one by 0.16 eV on average and was too low in 17, where r²SCAN missed by 0.13 eV."}, "notes": ["The barrier is the least energy, above the lowest form of one isolated vacancy, at which the hops that were found join into an endless path. The energy to make the vacancy, its binding to other defects, and zero-point motion are left out.", "The supercell has 93 atoms and repeats every 10.2 Å, with the crystal's lattice held. The vacancy is made by removing Cu⁺, against a uniform background charge, so no polaron goes with it. The lattice is r²SCAN's, and HSE06's own could give another barrier. The potential has no notion of charge, so its own energies may be those of another charge.", "The potential's own figures and the size corrections come from structures that the learned potential PET-MAD relaxed and DFT didn't. The potential was trained on r²SCAN, and has no notion of charge.", "Each energy has its own size correction, for the strain between the defect and its periodic copies, which the potential finds in a cell of 279 atoms.", "HSE06 samples the supercell's whole zone with one special k-point.", "The search follows a limited number of forms and hops, and can miss a lower path.", "Fixed settings of the search for hops, unless a run says otherwise: BFGS relaxes the defect's forms to 0.015 eV/Å or for 150 steps, whichever comes first. Each hop is first relaxed halfway along, in up to 5 of the roomiest ways past the atoms in between. Only hops that may bear on a barrier, and a few more, get a band, by one of those ways. Another way gets one only if its middle lies below that band's top, so a lower way can be missed. A band starts with 5 to 9 images between its ends, and has springs of 1 eV/Å² and the improved tangent. FIRE moves it to 0.3 eV/Å or for 25 steps, and then, with its top image climbing and looser limits for the others, to 0.04 eV/Å or for 80 steps. A band that passes a resting place is split there. A top image that hasn't settled is then moved on its own, by BFGS. A hop is given up if its ends relax to other places, if over 0.12 eV/Å is left on its top image, or if an atom jumps over 2.2 Å between images. In a larger cell BFGS relaxes each form and saddle to 0.01 eV/Å or for 110 steps, with a saddle kept from moving along its unstable mode, or along its band if none is found. It counts as lost there if its fastest atom's distance to one of its 4 nearest neighbours changes by over 0.3 Å. Any band still running 120 minutes into the search is stopped, and so is any relaxation at 180 minutes.", "Fixed settings of the denser bands in PET-MAD: up to 12 hops that still have no saddle, and may decide the easiest path or the barrier that was asked for, get such bands from two starts, and keep the lower. Those have 7 to 35 images between their ends, whatever number the run has set, and springs of 5 eV/Å². FIRE moves them whole for up to 250 steps, and only then do their top images climb, by BFGS. They are given up 220 minutes into the search, and in this potential the search's other two limits on time are 180 minutes longer than usual.", "Fixed settings of DFT's correction of a hop: it takes up to 10 quasi-Newton steps, which start from the potential's force constants and move no atom over 0.2 Å. They end once the next is predicted to change the energy by under 0.02 eV, or 0.06 after the last that is allowed, and that change is added. A saddle whose first forces reach 0.15 eV/Å (rms) is also tested by a step off it, if any step is left. HSE06 takes its own such steps after the semilocal functional's, from that one's geometry and force constants wherever it has settled the cell.", "The remaining notes are on the crystal's structure and ground state.", "r²SCAN binds monovalent Cu in oxides too weakly against divalent Cu and the metal, by about 0.1 eV for each Cu atom in our test against measurement. So it makes Cu₂O unstable against CuO and Cu, though the real one is stable.", "r²SCAN puts Cu's and Ag's filled d levels too high, so such a compound's gap is typically 0.8 to 1.5 eV too narrow, and can close."], "structure": {"cell": {"a": 10.575, "b": 6.433, "c": 10.192, "beta": 100.25}, "sites": [["Cu", "4g", 0, 0.2497, 0], ["Nb", "4i", 0.0015, 0, 0.6857], ["Nb", "4i", 0.2445, 0, 0.9353], ["Nb", "4i", 0.3008, 0, 0.2725], ["Nb", "4i", 0.3797, 0, 0.666], ["O", "2c", 0, 0, 0.5], ["O", "4i", 0.0508, 0, 0.8899], ["O", "4i", 0.2028, 0, 0.7248], ["O", "4i", 0.3368, 0, 0.4898], ["O", "4i", 0.4119, 0, 0.8909], ["O", "8j", 0.046, 0.3144, 0.688], ["O", "8j", 0.1579, 0.1838, 0.3129], ["O", "8j", 0.2297, 0.3197, 0.8927]], "relaxed_in": "r²SCAN", "starting_structure": "a measured one from the Crystallography Open Database"}, "values": {"barrier_eV": 1.11, "path_crosses_the_crystal": "along b", "hops_calculated_in_DFT": [{"between": "two Cu sites", "length_Å": 3.22, "direction": "along b", "saddle_above_the_lowest_form_eV": 1.1}, {"between": "two Cu sites", "length_Å": 3.21, "direction": "along b", "saddle_above_the_lowest_form_eV": 1.11}], "neighbours_of_the_moving_ion": {"at_the_limiting_saddle": "2 O at 1.81 to 1.91 Å, 2 more O at 2.22 Å and 3 Nb at 2.52 to 2.88 Å", "nearest_other_atom_there": "O at 2.74 Å", "nearest_O_there_had_they_not_moved": "1.56 to 1.79 Å", "nearest_O_when_it_is_on_its_lattice_site": "4 at 2.08 Å"}, "size_correction_in_the_barrier_eV": -0.02, "by_the_learned_potential_alone": {"barrier_eV": 1.26, "energies_along_the_limiting_hop_without_size_correction_eV": [0.0, 0.25, 0.71, 1.09, 1.28, 1.07, 0.7, 0.25, 0.01], "limiting_hop_bows_by_Å": 1.0}}, "ground_state": {"method": "r²SCAN", "program": "dft", "energy_above_hull_meV_per_atom": 12, "magnetic_order": "none"}, "notes_on_the_results": {"notes": ["For comparison, r²SCAN by the DFT code puts the limiting saddle 1.12 eV above the same form of the vacancy, with the same correction for the cell's size, where HSE06 has 1.11.", "On the vacancy as r²SCAN had relaxed it, HSE06 found forces of 0.34 eV/Å (rms), and took 1 step, which moved atoms by up to 0.06 Å. On the saddle as r²SCAN had relaxed it, HSE06 found forces of 0.33 eV/Å (rms), and took 1 step, which moved atoms by up to 0.07 Å.", "Of 4 candidate hops, the potential has a finished band for each. With no correction for the cell's size, it has the limiting hop's top at 1.28 eV. The lowest hops that this calculation left to the potential are one of 6.19 Å along ⟨110⟩, with its top at 3.80 eV by a path that bows 2.9 Å; one of 5.29 Å along a, at 4.68 eV by a path that bows 2.6 Å.", "In the supercell the potential has 1.28 eV for the saddle that limits its own easiest path, and on the same structures, with no atom moved, a second potential, PET-OMat, has 1.38 eV."]}, "run_times": {"this_property": ["HSE06 single point, 9 runs: from 15 s (31 atoms, 9 k-points) to 69 s (92 atoms, 1 k-point, charged cell) on 16 vCPUs (AMD EPYC), summing to 8.8 min.", "r²SCAN single point, 6 runs: from 10 s (31 atoms, 9 k-points) to 37 s (92 atoms, 1 k-point, charged cell) on 4 vCPUs (AMD EPYC), summing to 3.0 min.", "The learned potential PET-MAD, relaxations and nudged elastic bands for a vacancy's hops, then single points of the smaller cell in PET-OMat (92 atoms, at least 4 paths, minima and saddles relaxed again with 278 atoms): 72 min on 16 vCPUs (Intel Xeon).", "The learned potential PET-MAD, finite-difference Hessian to precondition DFT's steps, 3 runs (92 atoms): 99 s to 2.5 min each on 4 vCPUs, summing to 6.5 min.", "r²SCAN single point, 3 runs (92 atoms, 1 k-point, charged cell): 38 to 42 s each on 4 vCPUs (AMD EPYC), summing to 2.0 min.", "Together these used 22 vCPU-hours."]}}